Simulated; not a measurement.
{"formula": "Zn5TeSe4", "space_group": "I-4m2", "property": "point defect", "of": {"defect": "Se on Te's site"}, "method": {"name": "r²SCAN supercell at one k-point, searched from several starting structures in PBEsol, corrected for its size, and set against HSE06's band edges", "program": "VASP 6.6.1, with our DFT code for the band edges and the permittivity, and pydefect 0.10.1 for the correction"}, "notes": ["Charges from +2 to −2 were calculated, in a supercell of 90 atoms whose images lie 12.2 Å apart. There, at one mean-value k-point, away from Γ, VASP relaxed twelve defect structures with PBEsol, and then, with r²SCAN, the best at each charge that the defect held. A relaxation stops, often at its first step in the second functional, once it is predicted to gain under 4 meV more in the first or 8 meV in the second, and that gain is counted. One that runs out of steps may have up to 50 meV left. The size correction (after Kumagai and Oba) uses a static permittivity of 9.7 to 9.8 by axis.", "An electron that might trap itself beside it wasn't sought. Only the nearest neighbours are listed, so longer bonds may be left out.", "The remaining notes are on the crystal's structure and ground state.", "The gap in r²SCAN is typically 20 to 30% too narrow, by our tests.", "With spin–orbit coupling a gap in r²SCAN is usually too narrow, so it needn't be nearer the real one than the gap without."], "caution": "Some of these results are doubtful; see the notes after them.", "structure": {"cell": {"a": 4.078, "c": 28.681}, "sites": [["Zn", "2a", 0, 0, 0], ["Zn", "4e", 0, 0, 0.1937], ["Zn", "4e", 0, 0, 0.4033], ["Te", "2c", 0, 0.5, 0.25], ["Se", "4f", 0, 0.5, 0.0483], ["Se", "4f", 0, 0.5, 0.6451]], "relaxed_in": "r²SCAN", "starting_structure": "a calculated one from the Materials Project"}, "values": {"host_band_gap_eV": 2.07, "stable_charges": [0], "transition_levels": [], "formation_energy_with_fermi_level_at_valence_band_top_eV": {"0": -0.14}, "formation_energy_with_fermi_level_in_mid_gap_eV": -0.14, "growth_for_these_energies": {"favours_the_defect": "most", "chemical_potentials_from_elements_at_0_K_eV": {"Se": -1.7, "Te": -1.14}, "in_equilibrium_with": ["the phases into which the crystal would decompose, in its place", "solid ZnSe from the Materials Project", "solid ZnTe from the Materials Project"]}}, "ground_state": {"method": "r²SCAN", "program": "our DFT code", "energy_above_hull_meV_per_atom": 15, "magnetic_order": "none"}, "notes_on_the_results": {"notes": ["Its formation energy is below zero at every Fermi level, so either the crystal takes up this defect in bulk, or a competing phase that would limit it isn't listed.", "Aligned by the mean electrostatic potential, HSE06's valence-band top lies 0.29 eV below r²SCAN's, and its conduction-band bottom 0.21 eV above r²SCAN's, whose gap is 1.57 eV with the supercell's settings. These values leave out spin–orbit coupling, which narrows the ground state's gap by 0.21 eV. Unless it is said below, a deep level stays put while those edges move, so its depth changes by that edge's shift.", "The defect is neutral at every Fermi level, with no level in the gap.", "At a charge of 0, it has 4 Zn at 2.47 Å, where Te had 4 Zn at 2.60 Å.", "These energies put the crystal 15 meV per atom above its competing phases of other formulas, which is within the functional's error, so it is taken as level with them, which narrows the chemical potentials' range or fixes them."], "on_the_method": {"known_error": "This sort of defect wasn't checked systematically, but donors' levels deeper than 0.1 eV were 0.4 eV from measured ones on average, and anion vacancies' 0.6 eV; formation energies were 0.5 eV off for Schottky and Frenkel pairs, nearly all in halides, and a like calculation of neutral oxygen vacancies was 0.8 eV off."}}, "run_times": {"this_property": ["Our DFT code, r²SCAN single point (10 atoms, 49 k-points): 7 s on 4 vCPUs (Intel Xeon 6975P-C).", "Our DFT code, HSE06 single point (10 atoms, 49 k-points): 40 s on 16 vCPUs (Intel Xeon).", "Our DFT code, r²SCAN single point with band energies (10 atoms, 81 k-points, bands at 4 k-points): 9 s on 4 vCPUs (Intel Xeon 6975P-C).", "Our DFT code, r²SCAN DFPT Γ-point phonons, permittivity and Born charges with their ground state (10 atoms, 81 k-points, 392-point k-mesh for the density and further k-points of its own for the field's response): 68 s on 16 vCPUs (AMD EPYC).", "pydefect, finite-size charge corrections, 10 runs: 2 to 3 s each on 4 vCPUs, summing to 21 s.", "Its runs, timed or not, include those on the perfect crystal, and any on an element, but not those behind its hull of competing phases."]}}